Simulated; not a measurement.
{"formula": "RbCaPuCl6", "space_group": "P-31c", "property": "band gap", "method": {"name": "HSE06, without phonons or spin–orbit coupling", "program": "dft", "known_error": "We have no test on such magnets, and in our tests on four magnetic dioxides of actinides HSE06 missed the measured gap by 0.3 eV on average."}, "notes": ["The least direct gap is taken within one spin.", "Spin–orbit coupling, which is left out, splits a partly filled f shell, and may change this gap markedly.", "The remaining notes are on the crystal's structure and ground state.", "A partly filled 5f shell has several states in r²SCAN, and a calculation can end in one that is up to 0.1 eV per atom above the lowest, with another gap and another ranking of the magnetic orders.", "r²SCAN puts the filled 5f levels of plutonium too high and the empty ones too low, so the real gap may be much wider than r²SCAN's, as it was by 1.5 to 2 eV in our tests of three dioxides.", "r²SCAN+rVV10 can choose the wrong magnetic order, or give one to a crystal that really has none."], "caution": "The crystal's structure or ground state is in some doubt; see the notes after the results.", "structure": {"cell": {"a": 7.188, "c": 13.325}, "sites": [["Rb", "2b", 0, 0, 0], ["Ca", "2c", "1/3", "2/3", 0.25], ["Pu", "2d", "2/3", "1/3", 0.25], ["Cl", "12i", 0, 0.3743, 0.6358]], "relaxed_in": "r²SCAN+rVV10", "starting_structure": "a calculated one from the Alexandria database"}, "values": {"band_gap_eV": 3.68, "gap_type": "indirect, but nearly direct", "valence_top_at": "Γ", "conduction_bottom_at": "M", "least_direct_gap_eV": 3.71, "least_direct_gap_at": "M", "band_gap_with_spin_orbit_eV": null}, "ground_state": {"method": "r²SCAN+rVV10", "program": "dft", "energy_above_hull_meV_per_atom": 50, "band_gap_eV": 1.12, "band_gap_with_spin_orbit_eV": 0.97, "magnetic_order": "ferromagnetic", "kind_of_order_is_decided_in_this_method": false}, "notes_on_the_results": {"notes": ["Both edges belong to the majority spin.", "HSE06 with spin–orbit coupling isn't set up here for magnets. The change that the coupling makes in r²SCAN+rVV10 would leave a gap of 3.53 eV, but what it does to this partly filled shell there needn't hold in HSE06.", "The remaining notes are on the crystal's structure and ground state.", "The ground state's moments on plutonium are the spins alone, without the orbital moments that spin–orbit coupling brings. The real moments on plutonium, and their order, may be quite different, or they may vanish.", "A distortion to a lower symmetry strains the crystal by up to 0.3% and shifts atoms by up to 0.03 Å, which is averaged out in the structure that is given."]}, "run_times": {"this_property": ["HSE06 single point with band energies, 2 runs (18 atoms, 18 k-points, bands at 4 k-points, spin-polarised): 5.7 to 6.9 min each on 32 vCPUs (Intel Xeon).", "PBEsol+U single point, 2 runs (18 atoms, 4 k-points, spin-polarised): 18 to 54 s each on 4 vCPUs (Intel Xeon).", "PBEsol+U search for the lowest filling of the orbitals (18 atoms, 4 k-points, spin-polarised, light settings): 2.2 min on 4 vCPUs (Intel Xeon).", "Together these used 6.9 vCPU-hours."]}}